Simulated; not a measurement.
{"formula": "SrFe5As3", "space_group": "Cmcm", "property": "relaxed structure and formation energy", "method": {"name": "r²SCAN", "program": "dft", "known_error": "On magnetic metals in our tests, it missed measured formation enthalpies by 0.08 eV per atom and volumes by 2% on average. Its competing phases and elements may have used any of our builds. Put on one zero, their energies agreed within 0.13 meV per atom in nine of ten, but about one magnetic run in fifty ended in another state."}, "notes": ["A learned potential took the relaxation's first steps, and DFT finished it. No distortion of lower symmetry was looked for, except any that an order of spins or orbitals brings, so the crystal may be unstable against one.", "The hull is built from a list of measured and predicted phases of these elements, in the same method. Most of those were relaxed by a learned potential and then loosely by DFT, which in a few left the potential's cell as it was.", "In our tests the cohesive energies of 22 transition metals missed by 0.4 eV per atom on average, and a compound carries its elements' errors in proportion.", "The states at the Fermi level are averaged over about 0.1 eV.", "A label such as Fe1 counts that element's sites, in the structure's order.", "Our list of phases has no other structure of this formula, so none was compared.", "r²SCAN puts the magnetic metals Cr, Fe and Co too low in energy beside many of their compounds, so one that has been made can seem unstable, most of all where that element is among its competing phases. In our tests, the formation energies of CoSb, Co₂P, Zr₂Co, HfCo₂, FeGe, FeSi and Cr₃Si lay about 0.1 to 0.2 eV per atom above measured ones, but those of Pt's alloys with Cr or Fe (CrPt₃, FePt, FePt₃ and Fe₃Pt) lay about as far below.", "r²SCAN can give a metal moments that are too large, or that the real one lacks, and can choose the wrong order."], "values": {"formation_energy_eV_per_atom": -0.322, "energy_above_hull_meV_per_atom": 62, "cohesive_energy_eV_per_atom": 4.07, "band_gap_eV": 0.0, "states_at_fermi_level_per_eV_per_atom": 0.3, "unenhanced_sommerfeld_coefficient_mJ_per_K2_per_mol_of_atoms": 0.71, "density_g_per_cm3": 6.56, "volume_Å3_per_atom": 16.64, "magnetic_order": "antiferromagnetic", "kind_of_order_is_decided_in_this_method": true, "net_moment_μB_per_formula_unit": 0.0, "dimensions_of_bonding": 3, "is_polar": false, "nearest_neighbours_Å": {"Fe–As": 2.42, "Fe–Fe": 2.44, "Sr–As": 3.12}, "neighbours": {"Sr": "7 As (4 at 3.12, 2 at 3.33 and 1 at 3.52 Å)", "Fe1": "6 Fe (2 at 2.44 and 4 at 2.66 Å) and 4 As at 2.55 Å", "Fe2": "4 As (1 at 2.42, 1 at 2.48 and 2 at 2.56 Å) and 5 Fe (1 at 2.44, 2 at 2.56 and 2 at 3.02 Å) [FeAs₄ tetrahedron, angles 95 to 119°]", "Fe3": "4 As (2 at 2.49, 1 at 2.54 and 1 at 2.56 Å) and 5 Fe (2 at 2.56, 2 at 2.66 and 1 at 2.94 Å)", "As1": "6 Fe (2 at 2.48 and 4 at 2.49 Å) and 3 Sr (2 at 3.33 and 1 at 3.52 Å)", "As2": "7 Fe at 2.42 to 2.56 Å and 2 Sr at 3.12 Å"}, "shortest_distances_of_other_pairs_Å": {"Sr–Fe": 3.58, "Sr–Sr": 3.76}, "lowest_mixture_of_other_formulas": [{"formula": "SrFe2As2", "space_group": "I4/mmm", "share_of_atoms": 0.556, "formation_energy_eV_per_atom": -0.642, "structure_is_from": "the Materials Project"}, {"formula": "Fe14As", "space_group": "P-1", "share_of_atoms": 0.256, "formation_energy_eV_per_atom": -0.029, "structure_is_from": "our own calculations"}, {"formula": "FeAs", "space_group": "Pnma", "share_of_atoms": 0.188, "formation_energy_eV_per_atom": -0.105, "structure_is_from": "the Materials Project"}], "energy_above_that_mixture_meV_per_atom": 62}, "structure": {"cell": {"a": 3.76, "b": 12.524, "c": 12.72}, "sites": [["Sr", "4c", 0, 0.1618, 0.25], ["Fe", "4a", 0, 0, 0], ["Fe", "8f", 0, 0.1832, 0.5658], ["Fe", "8f", 0, 0.4368, 0.1343], ["As", "4c", 0, 0.8811, 0.25], ["As", "8f", 0, 0.3759, 0.5576]], "relaxed_in": "r²SCAN", "before_relaxation": {"source": "a calculated one from the Open Quantum Materials Database", "space_group": "Cmcm", "cell": {"a": 3.801, "b": 12.354, "c": 11.867}, "sites": [["Sr", "4c", 0, 0.1653, 0.25], ["Fe", "4a", 0, 0, 0], ["Fe", "8f", 0, 0.187, 0.5582], ["Fe", "8f", 0, 0.4461, 0.1435], ["As", "4c", 0, 0.8817, 0.25], ["As", "8f", 0, 0.3781, 0.5513]]}}, "notes_on_the_results": {"notes": ["Through its 7 As, Sr shares faces with 2 Sr, edges with 14 Fe, and corners with 4 Sr and 18 Fe. Through its 4 As, Fe1 shares edges with 2 Sr and 8 Fe, and corners with 4 Sr and 8 Fe (Fe–As–Fe 123 to 128°). Through its 4 As, Fe2 shares edges with 3 Sr and 5 Fe, and corners with 3 Sr and 13 Fe (Fe–As–Fe 95 to 155°). Through its 4 As, Fe3 shares edges with 3 Sr and 6 Fe, and corners with 4 Sr and 10 Fe (Fe–As–Fe 98 to 155°).", "The formation energy is relative to fcc Sr (ferromagnetic in r²SCAN, unlike the real metal; the moments lower that metal by about 8 meV per Sr atom), ferromagnetic bcc Fe and black As (not its usual form)."]}, "run_times": {"relaxation_and_ground_state": ["The learned potential PET-OMat, first guess at the structure, which DFT may not use (18 atoms): 9 s on 4 vCPUs (AMD EPYC).", "r²SCAN single point (18 atoms, 40 k-points, spin-polarised): 21 s on 4 vCPUs (Intel Xeon).", "r²SCAN single point, 43 runs: from 10 s (18 atoms, 225 k-points, spin-polarised, light settings) to 78 s (36 atoms, 96 k-points, spin-polarised, light settings) on 16 vCPUs, summing to 31 min.", "r²SCAN relaxation, 6 runs (spin-polarised): from 13 s (18 atoms, 180 k-points, 2 steps) to 5.0 min (36 atoms, 90 k-points, 10 steps) on 16 vCPUs, summing to 11 min.", "r²SCAN single point with band energies (36 atoms, 162 k-points, bands at 94 k-points, spin-polarised): 90 s on 16 vCPUs (Intel Xeon).", "Together these used 12 vCPU-hours."]}}